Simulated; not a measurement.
{"formula": "CoFeSbO6", "space_group": "P-31c", "property": "electric field gradients and quadrupole couplings", "method": {"name": "r²SCAN+U (U = 2.3 eV on Co and 2.5 eV on Fe)", "program": "dft", "known_error": "In our tests on 74 crystals, none a known magnet or with a U, 83 quadrupole couplings lay typically 10% from the measured ones, but small ones can be far off, and in four salts with nearly degenerate d orbitals Fe's Mössbauer splittings were mostly 1.6 to 3 times too large."}, "notes": ["The gradients are for atoms at rest. Vzz is the tensor's principal value of largest size. A coupling is the size of eQVzz/h, for the isotope's tabulated quadrupole moment Q (Stone, IAEA, INDC(NDS)-0833, 2021).", "Spin–orbit coupling is left out, which can move the gradients at and beside Sb. In our tests it moved some heavy elements' by next to nothing, and Bi's in Bi₂Se₃ by over half.", "The gradients are those of the magnetic state, whose order, uneven filling of the orbitals or slight distortion can give a site a gradient or an asymmetry that the structure's symmetry forbids. Where it makes a site's atoms differ, the largest is given. An NQR line leaves out the hyperfine field of that order, which would split it.", "The remaining notes are on the crystal's structure and ground state.", "In our tests on oxides, the gap in r²SCAN with a U missed measured ones by 0.5 eV on average, and was about as often too wide as too narrow.", "r²SCAN+U can choose the wrong magnetic order, or give one to a crystal that really has none."], "caution": "The crystal's structure or ground state is in some doubt; see the notes after the results.", "values": {"sites": {"Co": {"Vzz_1e21_V_per_m2": 12.9, "asymmetry": 0.0, "isotope": "59Co", "quadrupole_coupling_size_MHz": 131, "highest_NQR_line_MHz": 28.0}, "Fe": {"Vzz_1e21_V_per_m2": -1.4, "asymmetry": 0.0}, "Sb": {"Vzz_1e21_V_per_m2": 6.09, "asymmetry": 0.0, "Vzz_axis": "along c", "isotope": "121Sb", "quadrupole_coupling_size_MHz": 79.9, "highest_NQR_line_MHz": 24.0}, "O": {"Vzz_1e21_V_per_m2": -11.7, "asymmetry": 0.22, "isotope": "17O", "quadrupole_coupling_size_MHz": 7.25, "highest_NQR_line_MHz": 2.16}}}, "structure": {"cell": {"a": 4.953, "c": 8.68}, "sites": [["Co", "2c", "1/3", "2/3", 0.25], ["Fe", "2b", 0, 0, 0], ["Sb", "2d", "2/3", "1/3", 0.25], ["O", "12i", 0.0165, 0.3528, 0.1306]], "relaxed_in": "r²SCAN+U (U = 2.3 eV on Co and 2.5 eV on Fe)", "starting_structure": "a calculated one from the Alexandria database"}, "ground_state": {"method": "r²SCAN+U", "program": "dft", "energy_above_hull_meV_per_atom": 117, "magnetic_order": "ferromagnetic"}, "notes_on_the_results": {"notes": ["By Löwdin's projections, Sb's p orbital along the axis of Vzz holds 0.57 electrons, and the two across it 0.59 each on average. These counts move charge from anions to cations, so they compare only between sites with like neighbours, and to about 0.03 electron. In our tests an imbalance of under 0.2 electron followed the gradient poorly.", "The remaining notes are on the crystal's structure and ground state.", "The electrons with a U may settle in several states, and this is the lowest that a search found in this cell."]}, "run_times": {"this_property": ["r²SCAN+U single point with electric field gradients (18 atoms, 320 k-points, spin-polarised): 21 s on 16 vCPUs (AMD EPYC).", "r²SCAN+U single point (18 atoms, 320 k-points, spin-polarised): 26 s on 16 vCPUs (AMD EPYC).", "Together these used 13 vCPU-minutes."]}}